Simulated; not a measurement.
{"formula": "CeIr2P2", "space_group": "P4/nmm", "property": "orbital make-up of the electronic states", "method": {"name": "r²SCAN, with Löwdin's projections of the states", "program": "our DFT code", "known_error": "In our tests on 61 crystals, our DFT code and VASP agreed within 0.05 eV on a centre and 1 point on a share nine times in ten, but another choice of orbitals often changes a share by 10 to 60% of itself, and typically moves a centre by 0.1 eV, or by 0.3 for an early metal's d and 0.7 for a metal's p."}, "notes": ["Our DFT code projects the states on free atoms' orbitals, made orthogonal by Löwdin's method, and our own script averages over energy, so counts and shares are approximate.", "A shell's centre is the mean energy of the middle 80% of its filled states, over all its element's atoms, and its marks are the means around their 10% and 90% points. Its count includes its share of the bonds, so a formally empty shell has one too.", "Energies are from the Fermi level, and states are counted down to −12 eV, or −17 for Ce 5d and P 3p. A shell may have gaps between its marks, so its centre is a mean and needn't be a level. Weight in a distant band can pull a mark far out, and the centre too.", "Densities of states are of both spins, and are converged to about 5%, except beside narrow peaks and in dips. Those at the Fermi level are averaged over about 0.1 eV, so beside a steep edge they take in its tail.", "The rest of the states lies in shells that aren't named, such as most elements' outer s, or in no orbital, as between the atoms. Most metals' empty p shells aren't projected on, so their neighbours' counts and shares take in part of that weight.", "The d shell of Ce is wide enough to take in part of the neighbours' states, so its weight in the filled states and at the Fermi level can be too high.", "These states are calculated without spin–orbit coupling, which would split Ce 4f and Ir 5d.", "The remaining notes are on the crystal's structure and ground state.", "r²SCAN leaves the 4f electron of trivalent Ce at the Fermi level, which can make an insulator a metal. A partly filled 4f shell has several states in r²SCAN, and a calculation can end in one that is up to 0.1 eV per atom above the lowest.", "r²SCAN can give a metal moments that are too large, or that the real one lacks, and can choose the wrong order."], "values": {"filled_shells": {"Ce 5d": {"electrons_per_atom": 2.5, "centre_eV": -3.46, "lower_mark_eV": null, "upper_mark_eV": -0.7}, "Ce 4f": {"electrons_per_atom": 1.1, "centre_eV": -0.74, "lower_mark_eV": -3.1, "upper_mark_eV": -0.1}, "Ir 5d": {"electrons_per_atom": 7.8, "centre_eV": -3.91, "lower_mark_eV": -6.6, "upper_mark_eV": -1.7}, "P 3p": {"electrons_per_atom": 3.4, "centre_eV": -5.33, "lower_mark_eV": -7.7, "upper_mark_eV": -1.4}}, "states_at_the_fermi_level_per_eV_per_atom": 0.52, "mean_states_per_eV_per_atom_in_ranges_from_the_fermi_level": {"−1.5 to 0 eV": 0.5, "−0.3 to 0 eV": 0.44, "0 to 0.3 eV": 0.61, "0 to 1.5 eV": 1.89}, "shares_at_the_fermi_level_percent": {"Ce 4f": 69, "Ir 5d": 14, "P 3p": 7, "Ce 5d": 5, "the rest": 5}, "states_at_the_fermi_level_per_eV_per_atom_of_its_element": {"Ce 5d": 0.13, "Ce 4f": 1.79, "Ir 5d": 0.18, "P 3p": 0.096}}, "structure": {"origin_choice": 2, "cell": {"a": 4.164, "c": 9.533}, "sites": [["Ce", "2c", 0.25, 0.25, 0.258], ["Ir", "2a", 0.75, 0.25, 0], ["Ir", "2c", 0.25, 0.25, 0.6126], ["P", "2b", 0.75, 0.25, 0.5], ["P", "2c", 0.25, 0.25, 0.8601]], "relaxed_in": "r²SCAN", "starting_structure": "a calculated one from the Materials Project"}, "ground_state": {"method": "r²SCAN", "program": "our DFT code", "energy_above_hull_meV_per_atom": 11, "magnetic_order": "antiferromagnetic"}, "notes_on_the_results": {"notes": ["Part of Ce 5d lies far down, among the s bands, which pull its lower mark down to −10.0 eV, so that isn't given as a value.", "Within 1.5 eV of the Fermi level the density of states, per eV and atom and averaged over about 0.1 eV, is highest (4.07) at +1.20 eV. It stays above half of that from +0.88 to +1.33 eV. Within 1.5 eV of the Fermi level it is lowest (0.34) at −0.95 eV.", "The remaining notes are on the crystal's structure and ground state.", "By an estimate, a mixture with Ce₄Ir₈P₇ (structure by analogy, space group P2_1/m), which is not calculated here, lies about 53 meV per atom below the lowest calculated mixture of competing phases, and the energy above the hull is measured from there. Such an estimate is often off by about 5 meV per atom. The estimate rests on a stored DFT result in our DFT code's r²SCAN."]}, "run_times": {"this_property": ["Our DFT code, r²SCAN single point with density of states (20 atoms, 144 k-points, 847-point k-mesh for the density of states, spin-polarised): 2.8 min on 16 vCPUs (AMD EPYC)."]}}